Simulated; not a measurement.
{"formula": "Cs4CoO4", "space_group": "I-42m", "property": "orbital make-up of the electronic states", "method": {"name": "r²SCAN+U+rVV10 (U = 2.3 eV on Co), with Löwdin's projections of the states", "program": "our DFT code", "known_error": "In our tests on eleven compounds of Cr to Ni, VASP's U, which acts on other orbitals than our DFT code's, gave the d states 1 to 9 points more of the valence edge, in one made the lowest empty state another band's, and moved the d states' centre up by up to 0.4 eV and the anion's p down by up to 0.6 in the five where those were compared, while another choice of orbitals often changes a share by 10 to 60% of itself."}, "notes": ["Our DFT code projects the states on free atoms' orbitals, made orthogonal by Löwdin's method, and our own script averages over energy, so counts and shares are approximate.", "A shell's centre is the mean energy of the middle 80% of its filled states, over all its element's atoms, and its marks are the means around their 10% and 90% points. Its count includes its share of the bonds, so a formally empty shell has one too.", "What a shell has below the lowest energy that is counted, as in the 2s bands of N, O and F, is left out, so its count can be short.", "Energies are from the valence-band top, and states are counted down to −12 eV, or −17 for Cs 5p. A shell may have gaps between its marks, so its centre is a mean and needn't be a level. Weight in a distant band can pull a mark far out, and the centre too.", "The U lowers the filled states of the shell that it acts on and raises the empty ones, so these figures depend on its size.", "The shares of the highest filled and the lowest empty state are means over any states that are degenerate with them. Those within 0.3 eV can differ, since a flatter band nearby can outweigh that state.", "The rest of the states lies in shells that aren't named, such as most elements' outer s, or in no orbital, as between the atoms. Most metals' empty p shells aren't projected on, so their neighbours' counts and shares take in part of that weight.", "The empty d shell of Cs isn't projected on, so the other atoms' shares take in part of that weight.", "These states are calculated without spin–orbit coupling, which would split Cs 5p.", "The remaining notes are on the crystal's structure and ground state.", "In our tests on oxides, the gap in r²SCAN with a U missed measured ones by 0.5 eV on average, and was about as often too wide as too narrow.", "r²SCAN+U+rVV10 can choose the wrong magnetic order, or give one to a crystal that really has none."], "values": {"filled_shells": {"Cs 5p": {"electrons_per_atom": 5.9, "centre_eV": -8.1, "lower_mark_eV": -8.8, "upper_mark_eV": -7.3}, "Co 3d": {"electrons_per_atom": 6.8, "centre_eV": -4.48, "lower_mark_eV": -6.0, "upper_mark_eV": -0.9}, "O 2p": {"electrons_per_atom": 5.2, "centre_eV": -1.48, "lower_mark_eV": -3.8, "upper_mark_eV": -0.2}}, "shares_within_0.3_eV_of_the_valence_band_top_percent": {"O 2p": 77, "Co 3d": 16, "the rest": 6}, "shares_within_0.3_eV_of_the_conduction_band_bottom_percent": {"Co 3d": 60, "O 2p": 31, "the rest": 8}, "shares_of_the_highest_filled_state_percent": {"O 2p": 78, "Co 3d": 16, "the rest": 6}, "shares_of_the_lowest_empty_state_percent": {"Co 3d": 56, "O 2p": 30, "the rest": 14}}, "structure": {"cell": {"a": 6.928, "c": 10.921}, "sites": [["Cs", "4c", 0, 0.5, 0], ["Cs", "4e", 0, 0, 0.3092], ["Co", "2a", 0, 0, 0], ["O", "8i", 0.1494, 0.1494, 0.0978]], "relaxed_in": "r²SCAN+U+rVV10 (U = 2.3 eV on Co)", "starting_structure": "a calculated one from the Alexandria database"}, "ground_state": {"method": "r²SCAN+U+rVV10", "program": "our DFT code", "energy_above_hull_meV_per_atom": 116, "magnetic_order": "antiferromagnetic"}, "notes_on_the_results": {"notes": ["The highest energy at which Cs 5p holds most of the states is −7.23 eV, and the next band begins 1.35 eV above that.", "The remaining notes are on the crystal's structure and ground state.", "The crystal lies 116 meV per atom above another structure of this formula, one built by analogy with a form of Cs₄FeO₄, in space group P2_1/c."]}, "run_times": {"this_property": ["Our DFT code, r²SCAN+U+rVV10 single point with density of states (18 atoms, 48 k-points, 384-point k-mesh for the density of states, spin-polarised): 43 s on 16 vCPUs (AMD EPYC)."]}}